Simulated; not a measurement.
{"formula": "ScMgNi", "space_group": "Cmcm", "property": "Bader charges", "method": {"name": "r²SCAN, with Bader's analysis of the density", "program": "our DFT code", "known_error": "In our tests on over 100 crystals, our DFT code's and VASP's mean charges of an element differed by 0.01 e in the median, and by about 0.3 e at most, in perchlorates, where our DFT code's match a calculation with all the electrons."}, "notes": ["A Bader charge is not an oxidation state: in a salt it's usually smaller, and in an alloy it also counts how the atoms share the space.", "Our own script averages the atoms' charges, and gives any maximum of the density on a bond between two like atoms of a non-metal or metalloid to those atoms.", "Electrons between the atoms, as in an electride, count as an atom's unless the density has a maximum there."], "structure": {"cell": {"a": 3.356, "b": 17.575, "c": 3.779}, "sites": [["Sc", "4c", 0, 0.0825, 0.25], ["Mg", "4c", 0, 0.3016, 0.25], ["Ni", "4c", 0, 0.456, 0.25]], "relaxed_in": "r²SCAN", "starting_structure": "a calculated one, made by putting other elements into a structure from the Materials Project or the Crystallography Open Database and relaxing it with the learned potential PET-OMat"}, "values": {"mean_charges_e": {"Sc": 1.45, "Mg": 0.37, "Ni": -1.81}, "mean_basin_volumes_Å3": {"Sc": 12.3, "Mg": 19.3, "Ni": 24.1}}, "ground_state": {"method": "r²SCAN", "program": "our DFT code", "energy_above_hull_meV_per_atom": 5, "magnetic_order": "none"}, "run_times": {"this_property": ["Our DFT code, r²SCAN single point with Bader charges (6 atoms, 800 k-points): 25 s on 4 vCPUs (AMD EPYC)."]}}